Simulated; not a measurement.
{"formula": "BaTe3", "space_group": "P-42_1m", "property": "self-trapping of a carrier as a small polaron", "of": {"carrier": "hole"}, "method": {"name": "r²SCAN+rVV10 supercell at one k-point, searched from several distortions in PBEsol, with the carrier's self-interaction avoided by taking its energy from an orbital of the distorted, neutral cell and its forces from a run with a twentieth of it", "program": "VASP 6.6.1, with our DFT code for the permittivities", "known_error": "In 34 cases in oxides and halides, of which only three were free holes, it agreed with measurement on whether a carrier traps itself."}, "notes": ["A starting distortion around a single atom was calculated for Te, and for no other element.", "The values leave out spin–orbit coupling.", "The remaining notes are on the crystal's structure and ground state.", "Without spin–orbit coupling, a narrow gap in r²SCAN+rVV10 of a compound of Sb, Te, Hg or Tl can be too wide as well as too narrow."], "values": {"trapping_energy_eV": 0.0}, "structure": {"cell": {"a": 7.967, "c": 4.415}, "sites": [["Ba", "2a", 0, 0, 0], ["Te", "2c", 0, 0.5, 0.1175], ["Te", "4e", 0.2001, 0.7001, 0.4961]], "relaxed_in": "r²SCAN+rVV10", "starting_structure": "a calculated one from the Materials Project"}, "ground_state": {"method": "r²SCAN+rVV10", "program": "our DFT code", "energy_above_hull_meV_per_atom": 0, "magnetic_order": "none"}, "notes_on_the_results": {"notes": ["The supercell has 48 atoms, and its images lie 11.3 Å apart. In that cell, at one mean-value k-point, away from Γ, VASP relaxed seven starting distortions with PBEsol, in which none bound the hole, and then the likeliest of them with r²SCAN+rVV10. In r²SCAN+rVV10, at that k-point, the undistorted cell's highest filled orbital is 95% on Te, counting only what lies within spheres about the atoms.", "No self-trapped hole was found. From the likeliest starting structure it spread too far to count as localised in both functionals, even when the forces that it exerts on the atoms were artificially increased. So the trapping energy is given as 0. A large polaron, wider than the cell, isn't ruled out."]}, "run_times": {"this_property": ["Our DFT code, r²SCAN single point, 2 runs (8 atoms): 7 s (45 k-points) and 15 s (160 k-points) on 4 vCPUs (AMD EPYC).", "Our DFT code, r²SCAN single point with band energies, 4 runs (8 atoms, 45 k-points): from 9 s (bands at 13 k-points) to 17 s (bands at 41 k-points) on 4 vCPUs (AMD EPYC), summing to 56 s.", "Our DFT code, r²SCAN DFPT Γ-point phonons, permittivity and Born charges with their ground state (8 atoms, 80 k-points, further k-points of its own for the field's response): 3.0 min on 4 vCPUs (Intel Xeon 6975P-C).", "pydefect, finite-size charge corrections: 3 s on 4 vCPUs (AMD EPYC)."]}}